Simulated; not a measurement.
{"formula": "PdBr2", "space_group": "C2/c", "property": "refractive index and optical absorption", "method": {"name": "r²SCAN+rVV10 by independent particles, moved to HSE06's gap, without excitons, local fields, phonons or spin–orbit coupling", "program": "dft", "known_error": "In our tests on 54 crystals with direct gaps over 1.2 eV, it missed the refractive index measured below the gap by 3% on average, while Abbe numbers were about a quarter too high, and absorption near the edge was often only half the measured."}, "notes": ["Local fields would lower the index and the absorption most for light polarised perpendicular to its chains.", "The onsets share the error of HSE06's gap. In our tests on nine compounds of Pd, Pt or Ir without moments, none an oxide, fluoride or chloride, HSE06 missed the measured gap by 0.3 eV on average, either way.", "Coordinates of k are in the reciprocal axes of the conventional cell.", "The remaining notes are on the crystal's structure and ground state.", "A real form can lie above another if it is made at high pressure or temperature. DFT can also misrank two forms, as r²SCAN puts rutile above anatase, and hcp Co above bcc."], "caution": "The crystal's structure or ground state is in some doubt; see the notes after the results.", "structure": {"cell": {"a": 12.847, "b": 3.917, "c": 6.519, "beta": 101.44}, "sites": [["Pd", "4a", 0, 0, 0], ["Br", "8f", 0.1327, 0.1881, 0.3019]], "relaxed_in": "r²SCAN+rVV10", "starting_structure": "a calculated one from the Materials Project"}, "values": {"refractive_index_at_long_wavelengths": 2.4, "electronic_permittivity": 5.76, "refractive_index_at_589_nm": 2.71, "refractive_index_at_589_nm_by_polarisation": {"along b": 2.1, "along c": 2.93, "perpendicular to the bc plane": 3.0}, "birefringence_at_long_wavelengths": 0.618, "birefringence_at_589_nm": 0.898, "abbe_number": null, "onset_of_direct_absorption_at_1_per_μm_eV": 2.4, "onset_above_band_gap_eV": 0.55, "onset_of_direct_absorption_at_10_per_μm_eV": 2.62, "direct_absorption_at_589_nm_per_μm": 0, "efficiency_of_an_ideal_solar_cell_0.5_μm_thick_by_direct_absorption_percent": 10.8}, "ground_state": {"method": "r²SCAN+rVV10", "program": "dft", "energy_above_hull_meV_per_atom": 21, "magnetic_order": "none"}, "notes_on_the_results": {"notes": ["Every transition is moved up by 1.09 eV, which makes the least direct gap 2.32 eV, as in HSE06. The band gap in HSE06 is 1.85 eV, and without phonons nothing is absorbed between the two.", "The transition across r²SCAN+rVV10's least direct gap, at a point near k = (0.72, 0.02, −0.45), is forbidden or nearly so: its Kane energy 2|p|²/m is under 0.01 eV. The first transition at that point whose mean Kane energy is 1 eV or more lies 1.48 eV higher.", "The polarisations' onsets lie close together: their spread, from where one reaches 1 per μm to where all do, is 0.02 eV.", "Up to 9 eV, the mean ε₂, smoothed by 0.1 eV, has peaks of 5.0 at 3.0 eV, 7.7 at 3.9 eV, 5.1 at 4.8 eV and 4.0 at 7.6 eV.", "The mean index rises by 0.5316 from 656 to 486 nm, for an Abbe number of 3.2, which doesn't count, since the crystal absorbs at or near those wavelengths.", "Sunlight (AM1.5G) offers 18.2 mA/cm² above the band gap of 1.85 eV, of which a film 500 nm thick on a mirror, with no reflection at its front, absorbs 7.7 by direct transitions. With only the radiative loss of a perfect absorber with that gap, a film's efficiency would be 10.8%. With so indirect a gap a real film also absorbs with a phonon's help, as silicon does, and could be far more efficient.", "The remaining notes are on the crystal's structure and ground state.", "The crystal lies 21 meV per atom above another structure of this formula, one built by analogy with a form of PdI₂, in space group P2_1/c.", "In our tests on compounds of Rh, Ir, Pd, Pt or Au with oxygen or a halogen, so narrow a gap in r²SCAN+rVV10 was typically 45 to 65% narrower than HSE06's, which may itself be too wide."]}, "run_times": {"this_property": ["HSE06 single point with band energies (6 atoms, 96 k-points, bands at 7 k-points): 22 s on 16 vCPUs (AMD EPYC).", "r²SCAN+rVV10 single point with independent-particle optics, 2 runs (6 atoms, 216 k-points): 19 s (1 k-point for the optics, 20 empty bands) and 7.4 min (40 empty bands, k·p interpolation between the k-points) on 4 vCPUs (AMD EPYC).", "Together these used 37 vCPU-minutes."]}}